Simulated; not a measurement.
{"formula": "YSc3Se6", "space_group": "P2_1/m", "property": "point defect", "of": {"defect": "Mn on Sc's site", "site": ["Sc", "2e", 0.7058, 0.25, 0.9802]}, "method": {"name": "HSE06 supercell at one k-point, with the atoms held where r²SCAN left them after a search in PBEsol, and corrected for its size", "program": "VASP 6.6.1, with our DFT code for the band gap and the permittivities, and pydefect 0.10.1 for the correction", "known_error": "Twelve levels of V to Ni in five semiconductors, none an oxide or halide, lay 0.2 eV too near the valence band on average and up to 0.75."}, "notes": ["Where Mn has a partly filled d or f shell, its levels are less sure, since its structures and spins come from semilocal functionals, and a hybrid too can misplace such a shell.", "Only the nearest neighbours are listed, so longer bonds may be left out."], "caution": "Some of these results are doubtful; see the notes after them.", "structure": {"cell": {"a": 11.561, "b": 3.909, "c": 11.381, "beta": 112.37}, "sites": [["Y", "2e", 0.0491, 0.25, 0.2056], ["Sc", "2e", 0.1662, 0.25, 0.5957], ["Sc", "2e", 0.437, 0.25, 0.338], ["Sc", "2e", 0.7058, 0.25, 0.9802], ["Se", "2e", 0.1064, 0.25, 0.9684], ["Se", "2e", 0.3923, 0.25, 0.5616], ["Se", "2e", 0.4534, 0.25, 0.113], ["Se", "2e", 0.7418, 0.25, 0.757], ["Se", "2e", 0.7911, 0.25, 0.2385], ["Se", "2e", 0.9264, 0.25, 0.5878]], "relaxed_in": "r²SCAN", "starting_structure": "a calculated one from the Alexandria database"}, "values": {"host_band_gap_eV": 1.17, "stable_charges": [1, 0, -1], "transition_levels": [{"charges": "+1/0", "above_valence_band_eV": 0.0, "below_conduction_band_eV": 1.17}, {"charges": "0/-1", "above_valence_band_eV": 0.32, "below_conduction_band_eV": 0.85}]}, "ground_state": {"method": "r²SCAN", "program": "our DFT code", "energy_above_hull_meV_per_atom": 38, "magnetic_order": "none"}, "notes_on_the_results": {"notes": ["Charges from +4 to −2 were calculated, in a supercell of 60 atoms whose images lie 11.4 Å apart. There, at one mean-value k-point, away from Γ, VASP relaxed 43 defect structures with PBEsol, and then, with r²SCAN, the best at each charge that the defect held. A relaxation stops, often at its first step in the second functional, once it is predicted to gain under 4 meV more in the first or 8 meV in the second, and that gain is counted. One that runs out of steps may have up to 50 meV left. The size correction (after Kumagai and Oba) uses a static permittivity of 18 to 22 by axis. Of three sites it is on the one that is lowest at a charge of +4, by 0.36 and 0.54 eV in PBEsol. Its other charges were started only there, and on another site its levels may differ.", "VASP then ran HSE06 on six of the defect's structures and on the perfect cell, with the atoms held. Those are the states that were stable in r²SCAN or might become so, with any other spin that lay lowest in PBEsol but that neither of the two could hold, and the hybrid hasn't tested any other charge. The valence-band top is the perfect cell's highest level, moved by r²SCAN's step from its k-point to the true top, and the gap of 1.2 eV is HSE06's by our DFT code.", "As the Fermi level rises through the gap, the defect's charge goes from +1 to 0, then −1. (+1/0) lies 0.00 eV above the valence-band top and 1.17 eV below the conduction-band bottom. (0/−1) lies 0.32 eV above the valence-band top and 0.85 eV below the conduction-band bottom.", "Counting from the valence-band top, the study from r²SCAN's energies, in the same gap, has (+1/0) at 0.19 eV; (0/−1) at 0.54 eV.", "At a charge of +1, with three unpaired electrons and 81% of the atoms' spin on one Mn, it has 6 Se at 2.47 to 2.67 Å, where Sc had 6 Se at 2.62 to 2.81 Å, and lies 0.3 Å off the site. At a charge of 0, with four unpaired electrons and 90% of the atoms' spin on one Mn, it has 6 Se at 2.50 to 2.77 Å, where Sc had 6 Se at 2.62 to 2.81 Å. At a charge of −1, with five unpaired electrons and 96% of the atoms' spin on one Mn, it has 6 Se at 2.60 to 2.85 Å, where Sc had 6 Se at 2.62 to 2.81 Å.", "In HSE06 some of the charge is in a band at a charge of +4 and −2, so those are left out.", "The level (+1/0) lies so near the valence-band top that the charge +1 may not be stable.", "The remaining notes are on the crystal's structure and ground state.", "At its size, the gap in r²SCAN is typically 20 to 40% too narrow, by our tests, and can be under half the real one."]}, "run_times": {"this_property": ["Our DFT code, r²SCAN single point (20 atoms, 24 k-points): 44 s on 4 vCPUs (Intel Xeon).", "Our DFT code, HSE06 single point (20 atoms, 48 k-points): 3.9 min on 32 vCPUs (Intel Xeon).", "Our DFT code, r²SCAN single point with band energies (20 atoms, 48 k-points, bands at 4 k-points): 11 s on 16 vCPUs (AMD EPYC).", "Our DFT code, r²SCAN DFPT Γ-point phonons, permittivity and Born charges with their ground state (20 atoms, 90 k-points, further k-points of its own for the field's response): 5.5 min on 16 vCPUs (AMD EPYC).", "pydefect, finite-size charge corrections, 49 runs: 2 to 4 s each on 4 vCPUs, summing to 2.1 min.", "Its runs, timed or not, include those on the perfect crystal, and the semilocal search for the defect's structures."]}}